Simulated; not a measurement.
{"formula": "Ti3SiC2", "space_group": "P6_3/mmc", "property": "the thermal expansion, the Grüneisen parameter, and the volume and bulk modulus when warm", "method": {"name": "quasi-harmonic phonons, starting from the crystal as relaxed in r²SCAN", "program": "The DFT code; the learned potential PET-OMAD; the learned potential PET-MAD; the learned potential PET-OMat", "settings": {"functional": "PBEsol", "axes": true}, "run_in": "PBEsol", "by_quantity": ["bulk modulus: PBEsol, Reuss's bound at 300 K, on the crystal relaxed again in that", "Grüneisen parameter: PBEsol, quasi-harmonic to first order, at 300 K, on the crystal relaxed again in that", "heat capacity: PBEsol, quasi-harmonic to first order, at constant pressure, with the electrons' part, if any, at 300 K, on the crystal relaxed again in that", "linear thermal expansion: PBEsol, quasi-harmonic to first order, at 300 K, on the crystal relaxed again in that; a mean over directions", "mean linear thermal expansion: PBEsol, quasi-harmonic to first order, on the crystal relaxed again in that; a mean over directions"], "in_general": "Phonons at a few wavevectors are calculated with the crystal pulled and pushed, after relaxing it in the chosen functional. Grüneisen's relation gives the expansion, at the volume of 0 K. Further anharmonicity and magnetic disorder are left out. For 50 simple crystals at 300 K, PBEsol and r²SCAN were typically 5–10% off measurement, and one time in ten a quarter off (Adachi, 2009; Corruccini and Gniewek, 1961; others). The DFT code gives the forces and stresses. Our own scripts take the compliance and the phonons by finite differences, and sum over the modes. Learned potentials, on structures that they relaxed, usually guide the choice of wavevectors and swelling.", "caveats": ["Learned potentials only chose its wavevectors and screened its stability.", "This first-order formula was chosen here over the full quasi-harmonic one because it matched measured expansions better, and this crystal may have been among those compared."]}, "caution": "Some of these results are doubtful; see the notes after them.", "values": {"mean_linear_thermal_expansion_at_300_K_by_PBEsol_in_10⁻⁶/K": 6.7, "mean_linear_thermal_expansion_from_300_to_1000_K_by_PBEsol_in_10⁻⁶/K": 8.1, "mean_Grüneisen_parameter_at_300_K_by_PBEsol": 1.47, "thermal_pressure_coefficient_at_300_K_by_PBEsol_in_MPa/K": 3.85, "Reuss_bulk_modulus_at_300_K_by_PBEsol_in_GPa": "189.6 (and 196.7 at 0 K without vibrations)", "heat_capacity_at_constant_pressure_at_300_K_by_PBEsol_in_J/(K·mol_of_atoms)": 18.8, "volume_at_300_K_with_vibrations_by_PBEsol_in_Å³_per_atom": "11.86 (and 11.74 without them)", "mean_linear_thermal_expansion_at_300_K_in_the_full_quasi-harmonic_approximation_by_PBEsol_in_10⁻⁶/K": 6.9, "share_of_the_positive_part_of_the_expansion_at_300_K_that_modes_with_a_negative_Grüneisen_parameter_cancel_by_PBEsol_in_%": 0, "thermal_expansion_along_a_at_300_K_by_PBEsol_in_10⁻⁶/K": 6.2, "thermal_expansion_along_b_at_300_K_by_PBEsol_in_10⁻⁶/K": 6.2, "thermal_expansion_along_c_at_300_K_by_PBEsol_in_10⁻⁶/K": 7.7, "lowest_thermal_expansion_in_any_direction_at_300_K_by_PBEsol_in_10⁻⁶/K": 6.2, "highest_thermal_expansion_in_any_direction_at_300_K_by_PBEsol_in_10⁻⁶/K": 7.7}, "structure": {"cell": {"a": 3.067, "c": 17.68}, "sites": [["Ti", "2a", 0, 0, 0], ["Ti", "4f", "1/3", "2/3", 0.1349], ["Si", "2b", 0, 0, 0.25], ["C", "4f", "1/3", "2/3", 0.5725]], "relaxed_in": "r²SCAN", "starting_structure": "a measured one from the Crystallography Open Database"}, "notes_on_the_results": {"notes": ["Thermal expansion, quasi-harmonic to first order, in the DFT code with PBEsol, after relaxing the crystal again in that method, to 11.74 Å³ per atom. The phonons are frozen waves at 4 special wavevectors, in supercells of up to 48 atoms, with the crystal pulled and pushed by up to 0.8%. As a check, a set that samples the zone more coarsely (2 special wavevectors, in supercells of up to 48 atoms) gives a mean coefficient of 6.6 × 10⁻⁶/K and a mean Grüneisen parameter of 1.46. Along an axis the two sets differ by up to 0.5. Both sets were chosen by the learned potentials PET-OMAD and PET-OMat, which give 7.3 and 7.1 × 10⁻⁶/K for the mean coefficient, on structures that the potentials relaxed and DFT didn't.", "At 300 K the mean linear coefficient is 6.7 × 10⁻⁶/K: 6.2 across c and 7.7 along c. The mean coefficient is 2.4 at 100 K, 5.2 at 200 K, 7.4 at 400 K, 7.9 at 500 K, 8.3 at 700 K, 8.6 at 1000 K and 8.7 at 1300 K, and averages 8.1 from 300 to 1000 K. The modes and the stiffness are kept as at 0 K, so a real crystal's coefficient usually rises further when hot.", "At 300 K the coefficient is the mean Grüneisen parameter, 1.47, times the heat capacity, 2.61 J/(K cm³), over three times the bulk modulus, 191.9 GPa by Reuss's bound, all at the volume that zero-point motion gives at 0 K. The first two multiply to the thermal pressure coefficient, by which the pressure rises at fixed volume: 3.85 MPa/K. The full quasi-harmonic approximation, which lets the crystal soften as it swells and here, as a simplification, takes each frequency as a straight line in the strain, gives 6.9 × 10⁻⁶/K, which is no surer.", "The lowest third of the modes, at 209 cm⁻¹ on average and with 62% of their kinetic energy on Ti, have a Grüneisen parameter of 1.66, and add 3.1 × 10⁻⁶/K to the mean coefficient. For the middle third (341 cm⁻¹, 82% on Ti) those are 1.48 and 2.4, and for the highest (629 cm⁻¹, 94% on C) 1.15 and 1.2. In the coarser set of wavevectors the parameters differ from these by up to 0.03, and the frequencies by up to 1%. No mode at these wavevectors has a negative Grüneisen parameter.", "If the cell were held, the thermal pressure would grow by 3.72 across c and 4.09 along c, in MPa/K. The compliances that turn that into strain, at the volume of 0 K, are S₁₁ + S₁₂ = 2.45, S₁₃ = −0.72 and S₃₃ = 3.18 per TPa.", "Zero-point motion changes the static crystal's volume by +0.68%, and warming to 300 K by a further +0.32%, which makes 11.86 Å³ per atom. That takes the bulk modulus from the static crystal's 196.7 GPa to 189.6. The heat capacity at 300 K is 18.6 J/(K·mol of atoms) at constant volume, and 18.8 at constant pressure. Of each, 0.2 is the electrons'.", "The calculated modes' frequencies follow, in cm⁻¹ at the volume of 0 K, with each one's Grüneisen parameter under an even pressure in brackets. At A, which stands for 6.2% of the zone: 4 × 55 (1.80), 2 × 82 (1.65), 4 × 162 (1.65), 4 × 219 (2.01), 2 × 244 (1.29), 4 × 283 (1.40), 2 × 362 (1.78), 2 × 429 (1.61), 2 × 578 (1.20), 4 × 627 (1.09), 4 × 629 (1.15), 2 × 680 (1.02). At q = (1/4, 0, 1/2), which stands for 37.5% of the zone: 2 × 136 (1.21), 2 × 140 (1.58), 2 × 198 (1.61), 2 × 200 (1.23), 2 × 235 (1.75), 2 × 240 (1.74), 2 × 272 (1.18), 2 × 296 (1.37), 2 × 298 (1.55), 2 × 327 (1.51), 2 × 376 (1.69), 2 × 403 (1.57), 2 × 586 (1.24), 2 × 615 (1.14), 2 × 623 (1.17), 2 × 629 (1.15), 2 × 641 (1.08), 2 × 665 (1.08). At L, which stands for 18.8% of the zone: 2 × 149 (2.36), 2 × 153 (2.06), 2 × 266 (1.53), 2 × 275 (1.60), 2 × 280 (1.24), 2 × 287 (1.61), 2 × 300 (1.10), 2 × 311 (1.73), 2 × 331 (1.32), 2 × 361 (1.22), 2 × 377 (1.69), 2 × 414 (1.51), 2 × 587 (1.20), 2 × 599 (1.23), 2 × 611 (1.19), 2 × 623 (1.18), 2 × 657 (1.13), 2 × 700 (1.07). At q = (1/4, 1/4, 1/2), which stands for 37.5% of the zone: 2 × 143 (3.13), 2 × 154 (1.81), 2 × 268 (1.12), 2 × 273 (1.74), 2 × 283 (1.38), 2 × 299 (1.49), 2 × 302 (1.54), 2 × 320 (1.33), 2 × 332 (1.16), 2 × 369 (1.33), 2 × 375 (1.49), 2 × 388 (1.82), 2 × 588 (1.23), 2 × 596 (1.18), 2 × 628 (1.18), 2 × 638 (1.12), 2 × 658 (1.12), 2 × 679 (1.10). Here q is in the reciprocal axes of the conventional cell.", "In DFT the crystal is stable at the wavevectors that were calculated, near the volume that zero-point motion gives it. The electrons are smeared by 0.25 eV, which can hide an instability that comes from states near the Fermi level. The crystal is stable throughout the zone in the learned potentials PET-OMAD and PET-OMat, on structures that the potentials relaxed and DFT didn't. But in the learned potential PET-MAD, which relaxes the structure in place of DFT, the crystal has an imaginary mode of 44i cm⁻¹ at rest or under a slight strain. None of the distortions that DFT tried, frozen in with nothing relaxed, lowers its energy noticeably. If it has a very soft mode after all, DFT's wavevectors miss what that adds. In a metal the axes are much less sure than their mean. Left out are defects, melting and other changes of phase, and any anharmonicity beyond the modes' shift with strain."], "on_the_method": {"caveats": ["The crystal is stable throughout the zone in the learned potentials PET-OMAD and PET-OMat, on structures that the potentials relaxed and DFT didn't. But in the learned potential PET-MAD, which relaxes the structure in place of DFT, the crystal has an imaginary mode of 44i cm⁻¹ at rest or under a slight strain."]}}, "run_times": {"this_calculation": ["PBEsol single point, 17 runs (12 atoms): from 3 s (128 k-points) to 9 s (768 k-points) on 4 vCPUs, summing to 79 s.", "PBEsol single point, 86 runs: from 5 s (24 atoms, 308 k-points) to 46 s (48 atoms, 54 k-points) on 16 vCPUs, summing to 25 min.", "PBEsol relaxation (12 atoms, 432 k-points, 6 steps): 34 s on 4 vCPUs (Intel Xeon).", "The learned potential PET-OMAD, relaxation, and quasi-harmonic phonons in supercells (12-atom unit cell): 2.6 min on 4 vCPUs (Intel Xeon).", "The learned potential PET-MAD, relaxation, and quasi-harmonic phonons in supercells (12-atom unit cell): 4.2 min on 4 vCPUs (Intel Xeon).", "The learned potential PET-OMat, relaxation, and quasi-harmonic phonons in supercells (12-atom unit cell): 2.9 min on 4 vCPUs (Intel Xeon).", "The learned potential PET-MAD, search for soft phonons and shears in small supercells, with nothing relaxed (12-atom unit cell, 4 irreducible q-points): 28 s on 4 vCPUs (Intel Xeon).", "The learned potential PET-OMat, search for soft phonons and shears in small supercells, with nothing relaxed (12-atom unit cell, 4 irreducible q-points): 20 s on 4 vCPUs (Intel Xeon).", "Together these used 7.6 vCPU-hours."]}}